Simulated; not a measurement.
{"formula": "Pb5O4(SO4)", "space_group": "P2_1/c", "property": "point defect", "of": {"defect": "C on O's site", "site": ["O", "4e", 0.3741, 0.0863, 0.2808]}, "method": {"name": "r²SCAN supercell at one k-point, searched from several starting structures in PBEsol, corrected for its size, and set against HSE06's band edges", "program": "VASP 6.6.1, with our DFT code for the band edges and the permittivity, and pydefect 0.10.1 for the correction", "known_error": "Twenty-four acceptors' levels were 0.26 eV from measured ones on average, and mostly too deep; formation energies were 0.5 eV off for Schottky and Frenkel pairs, nearly all in halides, and a like calculation of neutral oxygen vacancies was 0.8 eV off."}, "notes": ["The band edges are HSE06's, by our DFT code, 3.4 eV apart. Aligned by the mean electrostatic potential, HSE06's valence-band top lies 0.39 eV below r²SCAN's, and its conduction-band bottom 0.16 eV above r²SCAN's, whose gap is 2.89 eV with the supercell's settings. These values leave out spin–orbit coupling, which narrows the ground state's gap by 0.13 eV. Unless it is said below, a deep level stays put while those edges move, so its depth changes by that edge's shift.", "Each charge's spin was chosen at a k-point that splits degenerate levels, and in PBEsol unless another came close there, so a higher one may be the true one. Only the nearest neighbours are listed, so longer bonds may be left out.", "The remaining notes are on the crystal's structure and ground state.", "The gap in r²SCAN is typically 20 to 30% too narrow, by our tests.", "With spin–orbit coupling a gap in r²SCAN is usually too narrow, so it needn't be nearer the real one than the gap without."], "caution": "Some of these results are doubtful; see the notes after them.", "values": {"stable_charges": null, "transition_levels": null, "formation_energy_with_fermi_level_at_valence_band_top_eV": null, "formation_energy_with_fermi_level_in_mid_gap_eV": null}, "structure": {"cell": {"a": 7.324, "b": 11.988, "c": 11.62, "beta": 91.23}, "sites": [["Pb", "4e", 0.1039, 0.2382, 0.3824], ["Pb", "4e", 0.1226, 0.5901, 0.8925], ["Pb", "4e", 0.1363, 0.5856, 0.3804], ["Pb", "4e", 0.3764, 0.7484, 0.6184], ["Pb", "4e", 0.3772, 0.0618, 0.6156], ["S", "4e", 0.3579, 0.0988, 0.1527], ["O", "4e", 0.1331, 0.7325, 0.4929], ["O", "4e", 0.1319, 0.0841, 0.4902], ["O", "4e", 0.1422, 0.668, 0.2107], ["O", "4e", 0.2025, 0.1757, 0.1259], ["O", "4e", 0.3244, -0.0104, 0.0993], ["O", "4e", 0.3741, 0.0863, 0.2808], ["O", "4e", 0.3904, 0.5946, 0.005], ["O", "4e", 0.4709, 0.6514, 0.3887]], "relaxed_in": "r²SCAN", "starting_structure": "a measured one from the Crystallography Open Database"}, "ground_state": {"method": "r²SCAN", "program": "our DFT code", "energy_above_hull_meV_per_atom": 0, "magnetic_order": "none"}, "notes_on_the_results": {"notes": ["Charges from +2 to −2 were calculated, in a supercell of 112 atoms whose images lie 13.6 Å apart. There, at one mean-value k-point, away from Γ, VASP relaxed 20 defect structures with PBEsol, and then, with r²SCAN, the best at each charge that the defect held. A relaxation stops, often at its first step in the second functional, once it is predicted to gain under 4 meV more in the first or 8 meV in the second, and that gain is counted. One that runs out of steps may have up to 50 meV left. The size correction (after Kumagai and Oba) uses a static permittivity of 14 to 22 by axis. Of three sites it is on the one that is lowest at a charge of −2, by 0.08 and 0.30 eV in PBEsol. Its other charges were started only there, and on another site its levels may differ. Of the eight sites that O has, only three were calculated.", "The defect's levels aren't settled, since at a charge of +1 and 0 the whole cell rearranged. Started from the same rearrangement, the perfect supercell gains nothing that matters in PBEsol, so the rearrangement is the defect's own, and reaches too far for this cell.", "The study goes on without counting those runs of the defect, so none of the numbers below is settled. As the Fermi level rises through the gap, the defect's charge goes from +2 to −1, then −2. (+2/−1) isn't settled: at a charge of +1, a state that holds its electron may be missing. Whatever that state's energy, the charges +2 and 0 cross 2.20 eV above the valence-band top and 1.25 eV below the conduction-band bottom. The charge of −1 may not be stable at all, since the state at a charge of +1 may lie lower. (−1/−2) lies 2.35 eV above the valence-band top and 1.09 eV below the conduction-band bottom.", "At a charge of −2, it has 1 S at 1.65 Å and 1 Pb at 2.42 Å, where O had 1 S at 1.50 Å. At a charge of −1, with one unpaired electron and 58% of the atoms' spin on one C, it has 1 S at 1.68 Å, where O had 1 S at 1.50 Å. At a charge of +2, it has 1 O at 1.14 Å, where O had 1 S at 1.50 Å (of which 1 S is now 3.09 Å away), and lies 1.3 Å off the site, and one S atom has moved 1.9 Å away from the defect's site.", "Formation energy, not settled: 4.89 eV with the Fermi level in mid-gap (1.44 eV at the valence-band top and 3.21 eV at the conduction-band bottom), under the conditions of growth that favour the defect most, with chemical potentials, counted from the elements at 0 K, of −0.87 eV for C and −2.12 eV for O, in equilibrium with solid PbO from the Materials Project, solid PbS from the Materials Project and solid Pb₂O(CO₃) from the Materials Project.", "At a charge of −1 the defect can capture a hole from the valence-band top, which frees 1.91 eV. Its luminescence isn't settled, since its levels aren't, so these numbers are only for information. The atoms then move, by 6.7 amu^½ Å in mass-weighted distance, and give 0.82 eV to phonons, so the emission peaks at 1.09 eV. Of that relaxation, 0.24 eV is the correction for the cell's size, mostly for the ions' polarisation beyond it. The motion and its forces are only those within the cell. By the forces that set off that motion, the phonons' mean energy is 47 meV, and so the Huang–Rhys factor is 17. That makes the band 0.46 eV wide at half its height in the cold, and 0.54 eV at 300 K. The two states' parabolas cross 0.37 eV up, which is the classical barrier to capture without light. Any error in HSE06's gap passes into these energies. This capture is at the level (0/−1), 1.91 eV above the valence-band top and 1.54 eV below the conduction-band bottom. That isn't among the levels above, since the state at a charge of 0 misses being stable by 0.19 eV where it comes nearest. In that state, with two unpaired electrons and 61% of the atoms' spin on one C, it has 1 S at 1.71 Å, where O had 1 S at 1.50 Å.", "At a charge of +1 and 0 at least one starting structure didn't settle, or rearranged the whole cell, and is left out. Not every starting structure settled in the search for a distortion that traps an electron at a charge of +2, so a lower state at a charge of +1 may have been missed.", "These further numbers aren't settled. States at a charge of +1 and 0 aren't counted, since the whole cell rearranged. If they are counted, then by r²SCAN's own states, at +2, +1, 0, −1 and −2, (+2/+1) lies 1.65 eV above the valence-band top, (+1/0) lies 1.58 eV below the conduction-band bottom and (0/−2) lies 0.87 eV below the conduction-band bottom. The formation energy in mid-gap is then 4.81 eV, under the conditions of growth that favour the defect most.", "The remaining notes are on the crystal's structure and ground state.", "The ground state's band edges weren't searched for again with spin–orbit coupling, so its gap with that may be too wide."]}, "run_times": {"this_property": ["Our DFT code, r²SCAN single point, 2 runs (56 atoms): 18 s (8 k-points) and 55 s (40 k-points) on 16 vCPUs (Intel Xeon).", "Our DFT code, HSE06 single point with band energies (56 atoms, 6 k-points, bands at 1 k-point): 5.1 min on 32 vCPUs (Intel Xeon).", "Our DFT code, r²SCAN single point with band energies (56 atoms, 24 k-points, bands at 4 k-points): 36 s on 16 vCPUs (Intel Xeon).", "Our DFT code, r²SCAN DFPT Γ-point phonons, permittivity and Born charges with their ground state (56 atoms, 16 k-points, further k-points of its own for the field's response): 11 min on 16 vCPUs (Intel Xeon).", "pydefect, finite-size charge corrections, 23 runs: 2 to 5 s each on 4 vCPUs, summing to 55 s.", "Its runs, timed or not, include those on the perfect crystal, and any on an element, but not those behind its hull of competing phases."]}}